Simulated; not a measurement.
{"what": "The passage of one Nb atom through graphene with a six-atom hole (one ring) whose 6 rim atoms are replaced by O.", "series": ["Metals through graphene with a six-atom hole (one ring) whose 6 rim atoms are replaced by O (the metal changes)", "Nb through openings in graphene (the opening changes)"], "method": "Plane-wave PAW DFT in our DFT code, with a smooth cutoff about 540 eV, Gaussian smearing of 0.05 eV, a dipole correction and a search for lower electronic states at each minimum and top. Structures, and every value that names no other method, are from r²SCAN+rVV10 on a shifted 2×2 k-mesh, at its own lattice constant. The values of HSE06+rVV10, rev-vdW-DF2, RPBE are single points at those structures, and not their own minima or saddles. HSE06's rVV10 has our DFT code's own fitted damping. RPBE has no dispersion. Each value under energies includes the change that r²SCAN+rVV10 gave on a shifted 4×4 k-mesh. The periodic cell is neutral, with one guest, and the sheet free-standing, with no substrate, metal film or field. Energies are static, with no zero-point or thermal terms, and with collinear spin and no spin–orbit coupling.", "search": "The learned potential PET-MAD-S 1.6 proposed the structures: it dropped the atom on up to ten spots of each face (or of one, where they're alike) and put it at 16 random places in the sheet, all within 3.4 Å of the defect's middle. The minima and tops given here were then relaxed in r²SCAN+rVV10, with every atom free and the cell fixed, the tops by a climbing elastic band. The atom was also dropped into the widest channel in r²SCAN+rVV10 itself. The path is the lowest over all those hops, which may be joined through copies by symmetry. Hops that looked far lower than the highest weren't climbed. No path was tried on which the atom stays behind in place of one of the sheet's, so a lower route may exist.", "lab_check": "The barriers are unchecked, as we found no measured one for a metal's passage through a known opening. Against related measurements, mostly on supported sheets or bulk crystals, r²SCAN+rVV10 missed two of our marks. Taking a top under the free atom's energy plus 0.3 eV as passable, it gave 4 of 5 reported outcomes (3 of them inferred with DFT's help), but not the only one that was blocked, Au at bilayer silica. For K on graphene it gave a binding 46% (0.46 eV) stronger, and a height just over 7% lower, than those on graphite, against marks of 25% and 7%. It met our marks on 6 bond lengths in graphene's holes (1.2% off on average; 4 are EXAFS fits of N-doped carbon powders) and on adatoms' sites and magnetism (5 of 6 right, but not Co's site).", "known_errors": "The search can miss a lower path or minimum. A second one, with other random starts and twice the effort, moved 5 of 58 random cases' barriers by over 0.1 eV: one down by 0.4 eV (53%), and four up by 8 to 14%. Another learned potential led DFT to a barrier over 0.1 eV lower in 2 of 27 (by 4 to 5%), and to such a deeper minimum in 1 of 28 (by 7% of its binding). Cells about twice as large moved 10 barriers by 0.05 eV on average (1.5% of their mean, but 45% of the smallest), and their binding energies by up to 7%, though the cases that depend most on the k-mesh weren't among them. In 4 cases VASP, on the same structures, differed by up to 0.02 eV in the barrier (at most 8%) and up to 0.13 eV in the binding energy (29% of that one).", "definitions": "A minimum counts if the guest has pulled none of the sheet's atoms from its place and lies within 4.2 Å of the defect's axis, or else only where no other was found. A landing is the lowest such one that an atom dropped from that side relaxed into, which can lie within the sheet, or at which the proposed paths stopped at over 0.5 Å from the middle on that side, if the way from there has the same top. A barrier is the path's top over that landing, so it leaves out the energy to get away again afterwards. The binding energy is the free atom's and the empty sheet's, less that of the deepest minimum that counts, which needn't lie on the path. A height is over the sheet's middle plane, as that lies about the atom. The solid metal is bcc Nb.", "empty_sheet": {"cell": "C60O6", "unstrained_lattice_constant_A": 2.455, "faces_are_alike": true, "widest_straight_channel_radius_to_the_nuclei_A": 2.83, "buckling_A": 0.0, "cell_moment_muB": {"r²SCAN+rVV10": 0.0, "HSE06+rVV10": 0.0, "rev-vdW-DF2": 0.0, "RPBE": 0.0}, "work_function_of_the_upper_face_eV": 4.06, "about": "This is the lowest form that was found from starts near the plain cut. One whose atoms have hopped to other sites could be lower.", "largest_move_as_the_opening_relaxed_A": 0.04}, "free_atom_moment_muB": {"r²SCAN+rVV10": 5.0, "HSE06+rVV10": 5.0, "rev-vdW-DF2": 5.0, "RPBE": 5.0}, "outcome": "From above the atom relaxes as far as it does from below, so no barrier was found on the way in. What holds it back is the depth of its minimum. Another drop stopped further out, at a height of 2.1 Å and 0.8 eV higher in r²SCAN+rVV10, and the hop in from there wasn't climbed. In r²SCAN+rVV10 the opening holds the atom 0.4 eV more tightly than the perfect sheet does, so getting away costs more than passing.", "energies": {"barrier_from_above_eV": {"r²SCAN+rVV10": 0.0}, "binding_energy_eV": {"r²SCAN+rVV10": 1.66, "HSE06+rVV10": 1.55, "rev-vdW-DF2": 1.62, "RPBE": 0.78}, "deepest_minimum_over_the_solid_metal_eV": {"r²SCAN+rVV10": 5.1}, "deepest_minimum_over_an_adatom_on_the_perfect_sheet_eV": {"r²SCAN+rVV10": -0.42, "HSE06+rVV10": -0.35, "rev-vdW-DF2": -0.15, "RPBE": -0.06}}, "agreement": {"binding_energy": "The 4 functionals span 0.88 eV (53% of r²SCAN+rVV10's value), and agree on the sign."}, "landing_from_above": {"height_A": 0.0, "nearest_neighbours_A": {"O": [2.27, 2.29]}, "guest_hirshfeld_moment_muB": 3.65, "guest_bader_charge_e": 0.91, "largest_move_of_a_sheet_atom_A": 0.03, "cell_moment_muB": {"r²SCAN+rVV10": 3.27, "HSE06+rVV10": 3.02, "rev-vdW-DF2": 3.54, "RPBE": 3.51}, "about_the_moments": "On the finer k-mesh r²SCAN+rVV10 gives the cell 3.96 μB, so these moments, and the splitting of any levels, come partly from the coarser one.", "work_function_of_the_upper_face_eV": 3.26}, "structures": {"about": "Cartesian positions in Å, from r²SCAN+rVV10, of the guest and of 24 of the sheet's atoms about its way.", "cell": [[14.728, 0.0, 0.0], [-7.364, 12.755, 0.0], [0.0, 0.0, 14.0]], "empty": ["C -1.21 3.51 0.00", "O 0.00 2.83 0.00", "C -1.23 4.93 0.00", "C 2.43 -2.80 0.00", "O 2.45 -1.41 0.00", "O 2.45 1.41 0.00", "C 3.64 0.70 0.00", "C 1.21 3.51 0.00", "C 2.43 2.80 0.00", "C 1.23 4.93 0.00", "C 3.64 -0.70 0.00", "C 3.66 3.53 0.00", "C -4.89 -1.40 0.00", "C -4.89 1.40 0.00", "C -3.64 0.70 0.00", "C -2.43 -2.80 0.00", "C -1.21 -3.51 0.00", "C -3.64 -0.70 0.00", "O -2.45 -1.41 0.00", "O -2.45 1.41 0.00", "C -3.66 3.53 0.00", "C -2.43 2.80 0.00", "O 0.00 -2.83 0.00", "C 1.21 -3.51 0.00"], "landing_from_above": ["Nb -0.31 0.56 0.00", "C -1.23 3.53 0.00", "O 0.00 2.81 0.00", "C -1.23 4.94 0.00", "C 2.43 -2.81 0.00", "O 2.44 -1.40 0.00", "O 2.43 1.40 0.00", "C 3.65 0.69 0.00", "C 1.24 3.51 0.00", "C 2.43 2.81 0.00", "C 1.23 4.94 0.00", "C 3.65 -0.71 0.00", "C 3.67 3.53 0.00", "C -4.89 -1.41 0.00", "C -4.89 1.41 0.00", "C -3.66 0.69 0.00", "C -2.42 -2.81 0.00", "C -1.21 -3.51 0.00", "C -3.65 -0.71 0.00", "O -2.43 -1.40 0.00", "O -2.43 1.41 0.00", "C -3.67 3.53 0.00", "C -2.44 2.83 0.00", "O 0.00 -2.81 0.00", "C 1.22 -3.51 0.00"]}, "run_times": ["relaxation with r²SCAN+rVV10 in our DFT code (2 atoms): 4 s on 8 vCPUs (AMD EPYC).", "starting structures, relaxed by the learned potential PET-MAD-S 1.6 (66 atoms): 47 s on 4 vCPUs (AMD EPYC).", "r²SCAN+rVV10 relaxations in our DFT code, with searches for lower electronic states, 10 runs (66 to 67 atoms): 65 to 1,208 s each on 16 vCPUs (AMD EPYC, AMD EPYC 9755, Intel Xeon).", "a search for resting places and paths, by the learned potential PET-MAD-S 1.6 (67 atoms): 101 s on 8 vCPUs (AMD EPYC).", "single points in our DFT code, with searches for lower electronic states, by r²SCAN+rVV10, rev-vdW-DF2, RPBE, 3 runs (1 to 67 atoms): 75 to 384 s each on 16 vCPUs (AMD EPYC, Intel Xeon).", "HSE06+rVV10 single point in our DFT code, started from r²SCAN+rVV10's, with searches for lower electronic states (67 atoms): 1,283 s on 16 vCPUs (Intel Xeon).", "HSE06+rVV10 single point in our DFT code, started from r²SCAN+rVV10's, with searches for lower electronic states (1 atoms): 41 s on one H100.", "HSE06+rVV10 single point in our DFT code, started from r²SCAN+rVV10's, with searches for lower electronic states (66 atoms): 24 s on one H200.", "r²SCAN+rVV10 relaxation of the solid metal in our DFT code (1 atoms): 9 s on 8 vCPUs (AMD EPYC)."]}